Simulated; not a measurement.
{"formula": "LiTh2Si2", "space_group": "P4/mbm", "property": "plasma frequency and Fermi velocity", "method": {"name": "r²SCAN", "program": "The DFT code and BoltzTraP2 26.3.1", "known_error": "In our tests on 28 metals, its plasma frequencies missed the measured ones by 13% in the median and were mostly too high, most of all in the magnets Fe and FeSn, at 1.7 and 2.6 times the measured."}, "notes": ["BoltzTraP2 interpolated the bands from 100 irreducible k-points. The sums over the Fermi surface are at 300 K, without spin–orbit coupling. The plasma frequency is Drude's, unscreened. All electrons are taken to have one mean free path λ, which isn't calculated. Correlations that make electrons heavier are left out."], "structure": {"cell": {"a": 7.381, "c": 4.304}, "sites": [["Li", "2a", 0, 0, 0], ["Th", "4h", 0.1814, 0.6814, 0.5], ["Si", "4g", 0.3854, 0.8854, 0]], "relaxed_in": "r²SCAN", "starting_structure": "a calculated one from the Open Quantum Materials Database"}, "values": {"plasma_frequency_eV": 2.75, "rms_fermi_velocity_1e5_m_per_s": 5.76, "resistivity_times_mean_free_path_1e-16_ohm_m2": 37.9, "lowest_plasma_frequency_eV": 1.93, "highest_plasma_frequency_eV": 3.91, "resistivity_times_mean_free_path_along_best_axis_1e-16_ohm_m2": 18.5, "resistivity_times_mean_free_path_along_worst_axis_1e-16_ohm_m2": 79.5}, "ground_state": {"method": "r²SCAN", "program": "dft", "energy_above_hull_meV_per_atom": 0, "magnetic_order": "none"}, "notes_on_the_results": {"notes": ["The plasma frequency is 1.93 eV in the ab plane and 3.91 along c, with a root mean square of 2.75. On their own k-mesh, these sums have 0.21 states per eV and atom at the Fermi level.", "The resistivity times λ is 79.5 × 10⁻¹⁶ Ω m² in the ab plane and 18.5 along c, with a harmonic mean of 37.9."]}, "run_times": {"this_property": ["r²SCAN single point with band energies (10 atoms, 192 k-points, bands at 42 k-points): 15 s on 4 vCPUs (Intel Xeon).", "r²SCAN single point with band energies, 2 runs (10 atoms, 192 k-points): 8 s (bands at 100 k-points) and 9 s (bands at 320 k-points) on 16 vCPUs.", "BoltzTraP2, band interpolation and Boltzmann transport, 2 runs (10 atoms, 7 bands): 3 s (100 irreducible k-points) and 5 s (42 irreducible k-points) on 4 vCPUs (AMD EPYC).", "Together these used 6.1 vCPU-minutes."]}}